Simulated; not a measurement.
{"material": "amorphous SiO₂/largely crystalline HfO₂ with an oxide layer of 50% Be and 50% Tm", "family": "dipole layers between amorphous silica and largely crystalline hafnia", "design": {"dopant": "Be", "codopant": "Tm", "share": 50}, "added_cations_1e14_per_cm2": {"Be": 3.63, "Tm": 3.63}, "method": "Learned potentials made this structure. NEP89 quenched the two films, and PET-MAD relaxed them, and then, with every mass set to 25 u, melted the middle of the stack at 5000 K, held it at 3200 K for 4.5 ps, cooled it to 1400 K in 9 ps and then to 100 K, and relaxed it. r²SCAN in our DFT code at 500 eV (PAW, Γ point, dipole correction) then relaxed it for up to 12 steps, towards 0.12 eV/Å. Atoms tagged 0 stayed where the potentials put them, and those tagged 2 moved as one body. The undoped stacks' and crystalline oxides' values were calculated beforehand in our DFT code, with the same PAW files. A threshold shift is the vacuum step of a blank, which is the same stack with a layer of HfO₂, less this stack's. The learned potential is poor for open 4f shells, so it melted Lu in place of Tm, and only the DFT relaxation tells the two apart. There Tm is trivalent, with its 4f electrons held in the core, so their levels are left out of the gap.", "check_against_measurements": "This method missed its check: for six elements, differences between mean shifts were 0.32 V off, where 0.25 was allowed and predicting no change gives 0.44. That supports a large change's direction, and not its size. The other quantities are unchecked. No measured shift was compared for Be. No measured shift was compared for Tm.", "limits": "There is no silicon channel, gate metal or fixed charge, and the layer was put at the interface by hand. The potentials have no explicit long-range electrostatics. PET-MAD's energies favour large dipoles more than r²SCAN's do, so it probably exaggerates differences between layers. The slab's free faces can set its gap. The melt's height is fixed by an assumed volume for each oxide, which the added thickness mostly repeats.", "note": "This is one small glass. Its step scatters from glass to glass by 0.6 to 1.2 V, depending on the layer, so only the mean of many is a prediction. A state's shares are as our DFT code divides it among the atoms, and another division would give other shares.", "caution": "Some of these results are doubtful; see the notes after them.", "zero_of_the_shifts": "The blank only adds HfO₂ to HfO₂, which should shift nothing, yet its vacuum step lies 0.26 ± 0.05 V from that of the stack with no layer, for an unknown cause. So the zero of these shifts is unsure by about that much, and those from the blank were mostly more negative than the measured ones. This layer's mean shift is negative from the blank and positive from the stack with no layer, so the calculation doesn't show which way it moves a threshold.", "threshold_shift_of_all_cells_V": {"mean": -0.06, "standard_error": 0.083, "cells": 127, "mean_from_the_stack_with_no_layer": 0.203}, "r2SCAN": {"vacuum_step_hafnia_less_silica_eV": -2.202, "slab_gap_eV": 3.835, "highest_filled_state_shares": {"Si": 0.01, "O": 0.95, "Hf": 0.02, "Be": 0.02, "Tm": 0.0}, "lowest_empty_state_shares": {"Si": 0.0, "O": 0.4, "Hf": 0.6, "Be": 0.0, "Tm": 0.0}, "threshold_shift_V": 0.936, "largest_force_left_eV_per_angstrom": 0.101, "dopants": {"Be": {"effective_coordination_number": 2.92, "oxygen_bond_angstrom": 1.55, "share_of_its_oxygens_on_Si": 0.33, "share_of_its_oxygens_on_Hf": 0.67}, "Tm": {"effective_coordination_number": 5.18, "oxygen_bond_angstrom": 2.206, "share_of_its_oxygens_on_Si": 0.59, "share_of_its_oxygens_on_Hf": 0.68}}, "Si_O_Si_bridges": 39, "oxygens_on_one_Si": 19, "O_O_bonds": 0}, "structure_from_the_learned_potentials": {"cell_angstrom": [10.5, 10.5, 28.0], "elements": "Si O Si O O O O O O Si O O Si O O O Si O O O Si O O O Si O O O O O Si O Si Si Si Si Si Si O O O O O Si Si O O O Si O O Si O Si Si O O Si O Si O O O O Si O O O O O Si O O O O Hf O O O O Hf O O Hf O Hf Hf O O O O O Hf O Hf O Hf O Hf Hf Hf O Hf O Hf O Hf O Hf O O Hf O O Hf O Hf O O O O O O Hf Hf Hf Hf O O O O Hf O O O O O O O O O Hf O O Be O O Be O O O Be O Tm Be Tm O Tm O O O Tm", "tags": "110101100111101110000000111110101111000111001001001010011001101110010001122221121222121211112112111212122211222112112211121112211222222211112212111111111111111111", "positions_angstrom": [[7.143, 4.366, 13.547], [7.668, 0.384, 12.451], [9.562, 9.841, 6.333], [7.983, 8.235, 12.676], [8.583, 8.67, 5.724], [9.779, 6.768, 11.267], [1.487, 2.815, 12.221], [3.155, 3.699, 7.888], [9.185, 4.072, 5.628], [6.05, 6.188, 15.554], [2.208, 0.012, 9.959], [0.657, 8.664, 11.956], [7.514, 8.247, 9.579], [2.905, 9.26, 7.62], [3.751, 8.4, 9.926], [5.696, 3.523, 9.557], [2.452, 9.12, 9.214], [1.441, 1.63, 7.323], [7.373, 2.01, 5.807], [2.531, 6.176, 7.338], [7.741, 3.559, 6.259], [5.068, 5.57, 7.617], [2.299, 7.861, 5.397], [6.284, 1.317, 8.079], [0.124, 2.998, 13.098], [1.254, 3.049, 9.598], [9.039, 8.823, 9.925], [5.093, 4.835, 11.851], [4.451, 10.2, 11.842], [8.574, 0.166, 7.349], [7.676, 9.631, 13.523], [7.752, 3.458, 7.914], [4.873, 8.866, 10.988], [6.863, 2.578, 8.988], [4.575, 4.144, 10.531], [7.933, 1.89, 11.911], [7.122, 0.737, 6.822], [2.515, 6.272, 5.72], [0.587, 4.054, 7.343], [3.17, 0.642, 13.792], [3.519, 2.951, 10.884], [3.676, 5.322, 9.778], [2.121, 0.061, 5.419], [1.067, 1.28, 5.754], [8.227, 6.855, 11.831], [4.037, 5.784, 5.243], [10.129, 0.573, 5.42], [1.101, 8.163, 9.466], [3.575, 5.255, 8.172], [0.416, 9.106, 6.844], [6.99, 2.985, 12.718], [7.108, 8.424, 6.423], [7.908, 5.564, 12.737], [5.492, 5.781, 6.057], [1.964, 9.177, 6.294], [6.278, 9.122, 10.2], [4.816, 7.883, 12.327], [1.657, 3.068, 8.06], [7.347, 8.009, 7.983], [1.234, 7.516, 13.006], [7.364, 6.867, 10.448], [6.373, 9.893, 6.264], [2.039, 6.241, 12.499], [5.942, 7.358, 17.355], [10.409, 8.142, 10.57], [0.985, 2.749, 5.045], [1.237, 5.369, 5.172], [7.65, 2.016, 10.307], [6.233, 7.219, 5.791], [6.572, 4.59, 5.731], [0.334, 4.105, 5.742], [2.901, 3.245, 15.715], [10.244, 8.04, 17.025], [2.418, 8.216, 21.134], [0.655, 3.283, 22.949], [4.167, 7.103, 21.421], [5.912, 5.696, 20.935], [0.756, 1.282, 19.265], [5.955, 4.98, 16.729], [7.671, 0.476, 22.886], [6.037, 0.527, 18.72], [4.163, 3.287, 22.948], [0.661, 0.474, 22.892], [4.16, 1.852, 21.423], [7.78, 6.857, 19.237], [0.667, 7.1, 21.428], [9.159, 5.126, 18.891], [7.658, 3.286, 22.945], [3.368, 9.36, 15.874], [0.695, 10.321, 15.634], [7.514, 6.873, 15.33], [2.023, 4.009, 17.931], [9.409, 4.435, 22.522], [4.712, 7.11, 15.15], [5.95, 5.775, 18.752], [2.405, 0.439, 20.938], [4.111, 8.142, 17.312], [7.476, 9.85, 18.122], [3.921, 2.918, 17.584], [2.409, 4.435, 22.523], [2.497, 0.227, 18.869], [5.91, 2.967, 21.128], [9.622, 5.582, 15.013], [4.159, 5.726, 22.889], [0.657, 1.849, 21.42], [4.173, 8.535, 22.949], [4.262, 9.349, 13.881], [9.508, 3.247, 18.235], [5.912, 4.436, 22.517], [7.666, 8.535, 22.947], [5.917, 8.219, 21.126], [1.36, 8.463, 15.811], [7.591, 1.726, 19.34], [9.41, 5.695, 20.942], [2.523, 5.701, 18.79], [4.303, 4.51, 18.79], [9.42, 9.688, 22.518], [9.42, 8.217, 21.134], [9.061, 1.207, 16.639], [1.729, 9.026, 18.168], [4.405, 9.742, 18.509], [0.671, 8.532, 22.955], [2.519, 6.879, 17.064], [2.06, 1.373, 15.242], [9.377, 1.279, 18.554], [7.662, 1.851, 21.416], [5.92, 9.685, 22.518], [0.634, 6.646, 19.213], [2.367, 8.349, 13.886], [5.914, 0.443, 20.935], [7.658, 5.728, 22.894], [7.666, 7.102, 21.422], [4.163, 0.476, 22.891], [2.408, 2.963, 21.137], [9.415, 0.442, 20.931], [2.403, 5.691, 20.939], [0.653, 4.977, 15.921], [8.737, 9.835, 14.705], [4.126, 7.005, 19.228], [4.072, 1.695, 19.294], [0.661, 5.724, 22.899], [2.418, 9.685, 22.523], [2.661, 1.272, 17.198], [9.409, 2.97, 21.129], [1.75, 4.122, 16.388], [0.429, 2.143, 14.462], [5.829, 5.093, 14.231], [0.648, 7.893, 18.265], [0.211, 7.312, 14.325], [10.253, 4.506, 13.437], [5.767, 2.028, 17.26], [9.612, 0.268, 15.526], [6.172, 9.603, 14.177], [2.827, 1.065, 11.589], [1.955, 3.372, 10.849], [7.575, 3.337, 16.909], [8.873, 5.652, 17.051], [4.068, 6.075, 13.116], [9.462, 2.26, 12.234], [7.321, 4.325, 18.895], [8.055, 4.056, 14.897], [8.073, 7.962, 17.212]]}, "structure_after_r2SCAN": {"cell_angstrom": [10.5, 10.5, 28.0], "elements": "Si O Si O O O O O O Si O O Si O O O Si O O O Si O O O Si O O O O O Si O Si Si Si Si Si Si O O O O O Si Si O O O Si O O Si O Si Si O O Si O Si O O O O Si O O O O O Si O O O O Hf O O O O Hf O O Hf O Hf Hf O O O O O Hf O Hf O Hf O Hf Hf Hf O Hf O Hf O Hf O Hf O O Hf O O Hf O Hf O O O O O O Hf Hf Hf Hf O O O O Hf O O O O O O O O O Hf O O Be O O Be O O O Be O Tm Be Tm O Tm O O O Tm", "tags": "110101100111101110000000111110101111000111001001001010011001101110010001122221121222121211112112111212122211222112112211121112211222222211112212111111111111111111", "positions_angstrom": [[7.32, 4.341, 13.446], [7.813, 0.349, 12.394], [9.562, 9.841, 6.333], [8.181, 8.215, 12.617], [8.583, 8.67, 5.724], [9.921, 6.746, 11.183], [1.596, 2.671, 12.203], [3.155, 3.699, 7.888], [9.185, 4.072, 5.628], [6.316, 6.185, 15.449], [2.291, -0.037, 9.95], [0.78, 8.683, 11.873], [7.633, 8.252, 9.546], [2.905, 9.26, 7.62], [3.887, 8.393, 9.874], [5.714, 3.523, 9.518], [2.545, 9.079, 9.204], [1.441, 1.63, 7.323], [7.373, 2.01, 5.807], [2.531, 6.176, 7.338], [7.741, 3.559, 6.259], [5.068, 5.57, 7.617], [2.299, 7.861, 5.397], [6.284, 1.317, 8.079], [0.204, 2.916, 13.005], [1.278, 3.056, 9.607], [9.17, 8.806, 9.849], [5.221, 4.862, 11.784], [4.633, 10.197, 11.768], [8.574, 0.166, 7.349], [7.894, 9.609, 13.468], [7.752, 3.458, 7.914], [5.024, 8.85, 10.921], [6.874, 2.572, 8.969], [4.626, 4.179, 10.495], [8.01, 1.856, 11.84], [7.122, 0.737, 6.822], [2.515, 6.272, 5.72], [0.587, 4.054, 7.343], [3.384, 0.674, 13.712], [3.579, 2.994, 10.866], [3.698, 5.345, 9.772], [2.121, 0.061, 5.419], [1.067, 1.28, 5.754], [8.38, 6.836, 11.753], [4.037, 5.784, 5.243], [10.129, 0.573, 5.42], [1.233, 8.087, 9.421], [3.575, 5.255, 8.172], [0.416, 9.106, 6.844], [7.08, 2.94, 12.669], [7.108, 8.424, 6.423], [8.092, 5.5, 12.597], [5.492, 5.781, 6.057], [1.964, 9.177, 6.294], [6.431, 9.151, 10.177], [4.996, 7.878, 12.262], [1.657, 3.068, 8.06], [7.347, 8.009, 7.983], [1.427, 7.571, 12.903], [7.482, 6.868, 10.401], [6.373, 9.893, 6.264], [2.202, 6.278, 12.408], [6.307, 7.24, 17.066], [10.53, 8.121, 10.502], [0.985, 2.749, 5.045], [1.237, 5.369, 5.172], [7.677, 1.985, 10.259], [6.233, 7.219, 5.791], [6.572, 4.59, 5.731], [0.334, 4.105, 5.742], [3.194, 3.347, 15.452], [10.551, 8.085, 16.908], [2.823, 8.242, 20.914], [1.06, 3.308, 22.729], [4.572, 7.128, 21.201], [6.317, 5.722, 20.715], [1.21, 1.434, 19.086], [6.24, 4.894, 16.576], [8.076, 0.501, 22.666], [6.359, 0.569, 18.48], [4.568, 3.312, 22.728], [1.066, 0.499, 22.672], [4.565, 1.877, 21.203], [8.146, 6.91, 19.012], [1.072, 7.125, 21.208], [9.537, 5.29, 18.638], [8.063, 3.311, 22.725], [3.663, 9.36, 15.745], [1.002, 10.382, 15.506], [7.772, 6.838, 15.064], [2.403, 4.103, 17.687], [9.814, 4.461, 22.302], [4.951, 7.096, 15.05], [6.34, 5.751, 18.556], [2.81, 0.465, 20.718], [4.499, 8.152, 17.115], [7.503, 9.752, 17.731], [4.292, 3.002, 17.335], [2.814, 4.46, 22.303], [2.885, 0.291, 18.635], [6.315, 2.993, 20.908], [9.891, 5.59, 14.798], [4.564, 5.752, 22.669], [1.062, 1.875, 21.2], [4.578, 8.56, 22.729], [4.498, 9.373, 13.778], [9.943, 3.399, 18.008], [6.317, 4.462, 22.297], [8.071, 8.561, 22.727], [6.322, 8.245, 20.906], [1.654, 8.533, 15.695], [7.998, 1.694, 19.089], [9.815, 5.721, 20.722], [2.907, 5.755, 18.598], [4.655, 4.533, 18.634], [9.825, 9.713, 22.298], [9.825, 8.243, 20.914], [9.369, 1.247, 16.526], [1.991, 9.128, 18.03], [4.71, 9.777, 18.314], [1.076, 8.558, 22.735], [2.855, 6.962, 16.928], [2.265, 1.512, 15.061], [9.852, 1.494, 18.378], [8.067, 1.877, 21.196], [6.324, 9.71, 22.298], [1.001, 6.688, 19.019], [2.586, 8.404, 13.752], [6.319, 0.468, 20.715], [8.063, 5.754, 22.674], [8.071, 7.128, 21.202], [4.568, 0.501, 22.671], [2.813, 2.989, 20.917], [9.82, 0.468, 20.711], [2.808, 5.717, 20.719], [0.977, 5.043, 15.675], [8.988, 9.851, 14.636], [4.537, 7.04, 19.015], [4.447, 1.762, 19.056], [1.066, 5.75, 22.679], [2.823, 9.71, 22.303], [3.014, 1.354, 16.951], [9.814, 2.995, 20.909], [2.096, 4.242, 16.164], [0.438, 2.059, 14.391], [6.033, 5.079, 14.139], [0.96, 7.975, 18.129], [0.423, 7.371, 14.226], [10.459, 4.462, 13.264], [6.103, 2.059, 17.029], [9.939, 0.397, 15.321], [6.407, 9.57, 14.161], [2.995, 1.045, 11.519], [2.017, 3.326, 10.844], [7.912, 3.313, 16.747], [9.169, 5.725, 16.796], [4.219, 6.068, 13.098], [9.542, 2.244, 12.114], [7.74, 4.357, 18.713], [8.302, 4.031, 14.739], [8.388, 8.052, 16.808]]}, "notes_on_the_results": {"known_limit": "Where our DFT code holds a lanthanide's 4f shell in the core, it uses pslibrary's PAW files with an added f projector. That projector was set by agreement with VASP, so a repeat in VASP isn't wholly independent. "}, "run_times": ["melt and quench of 2 cells with the learned potential PET-MAD, 64 runs (162 atoms): 2,083 to 5,245 s each on 4 vCPUs (AMD EPYC, Intel Xeon).", "r²SCAN relaxation in our DFT code, 128 runs (162 atoms): 116 to 1,040 s each on 16 vCPUs (AMD EPYC, Intel Xeon).", "HSE06 single point in our DFT code, 4 runs (162 atoms): 441 to 1,067 s each on 16 vCPUs (AMD EPYC, Intel Xeon)."]}